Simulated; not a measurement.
{"formula": "Ba2Sb", "space_group": "I4/mmm", "property": "phonon-limited electrical resistivity", "method": {"name": "Harmonic phonons and their coupling to the electrons by linear response in PBEsol, with spin–orbit coupling, and then the Boltzmann equation, whose result our own script scales to the converged plasma energy", "program": "dft", "known_error": "In our tests on 16 heavy metals it gave 0.6 to 1.3 times the measured resistivities, and typically 0.85 times."}, "notes": ["The mesh of phonons stands for a supercell 14 Å wide. The electrons' smearing of 0.4 eV, with which the phonons were calculated, can hide a weak charge-density wave. For the sums over the Fermi surface, the phonons and their coupling were interpolated onto a much denser mesh.", "The resistivity that is given without an axis is the inverse of the conductivity's mean over directions, the mean free path is a mean too, and the plasma energy a root mean square.", "In our tests on 19 superconductors, which were without spin–orbit coupling, λ in PBEsol missed the value inferred from experiment by a factor of 1.4 on average.", "It's in PBEsol since we don't run r²SCAN's linear response with spin–orbit coupling."], "caution": "Some of these results are doubtful; see the notes after them.", "values": {"resistivity_300K_microohm_cm": 140, "resistivity_by_axis_300K_microohm_cm": {"a": 99, "c": 1500}, "resistivity_rise_300K_percent_per_K": 0.34, "resistivity_77K_microohm_cm": 34, "resistivity_of_8nm_wire_along_best_of_three_axes_300K_microohm_cm": 120, "current_weighted_mean_free_path_300K_nm": 3.0, "drude_lifetime_300K_fs": 7.1, "electronic_thermal_conductivity_by_wiedemann_franz_300K_W_per_m_K": 5.1, "plasma_energy_eV": 2.2, "plasma_energy_by_axis_eV": {"a": 2.6, "c": 0.63}, "root_mean_square_fermi_speed_1e6_m_per_s": 0.31, "states_of_both_spins_at_fermi_level_per_eV_per_atom": 0.79, "electron_phonon_coupling_lambda": 0.78, "transport_electron_phonon_coupling": 0.79, "phonon_energy_below_which_half_of_the_transport_coupling_lies_meV": 5.8, "phonon_energy_below_which_half_of_the_resistivity_at_77K_lies_meV": 5.6}, "structure": {"cell": {"a": 5.195, "c": 18.937}, "sites": [["Ba", "4c", 0, 0.5, 0], ["Ba", "4e", 0, 0, 0.1803], ["Sb", "4e", 0, 0, 0.3661]], "relaxed_in": "r²SCAN+rVV10", "starting_structure": "a calculated one from the Materials Project"}, "ground_state": {"method": "r²SCAN+rVV10", "program": "dft", "energy_above_hull_meV_per_atom": 22, "magnetic_order": "none", "kind_of_order_is_decided_in_this_method": false}, "notes_on_the_results": {"notes": ["The values aren't for the structure given, but for the one to which it relaxes again in PBEsol without dispersion forces or spin–orbit coupling, where its volume is 3.8% smaller.", "The density of states is averaged over much less than 0.1 eV, and a mean over that range differs from it.", "In μΩ cm, the resistivity is 1207 times the transport coupling, λ_tr, over the square of the plasma energy in eV, times 0.99 for how fully 300 K excites the phonons, and times 0.73 for the rest: the current favours the states that scatter least, and the bands change within kT of the Fermi level. The rise with temperature and the value at 77 K are by Ziman's formula, which at 77 K lay 10 to 80% above the full Boltzmann equation in our tests.", "The mean free path is so short that a real crystal's resistivity would begin to saturate, below the value given. The wire is a square one along a, the best of three directions at right angles, whose walls scatter every electron diffusely. Wires in other directions may differ: in our two tests on cubic metals, they gave up to 7% more in NiAl, and about twice as much in ReO₃.", "The mean free path isn't scaled to the converged plasma energy, and its convergence with the mesh for the Fermi surface wasn't checked. With an eighth of the points on the mesh for the Fermi surface, the resistivity comes out 1% lower, and the wire's differs by 1%. The density of states on the mesh for the Fermi surface is 8% above the converged one, so λ is probably about as much too high. The figure that is given for the states at the Fermi level is the converged one, and not the mesh's. There were 2 runs, in which the phonons' mesh, the k-points and the Fermi surface's mesh stood for supercells of the following widths. At 14, 29 and 86 Å, the Fermi surface wasn't well resolved, and λ was 0.78. The run at 14, 29 and 115 Å gave this result. The phonons' own mesh wasn't refined. The phonons were calculated directly at none of the wavevectors that would double the primitive cell, so an instability there could be missed.", "The remaining notes are on the crystal's structure and ground state.", "The magnetic order is undecided, since the lowest states are too close to rank with confidence."]}, "run_times": {"this_property": ["PBEsol single point (6 atoms, 36 k-points): 4 s on 4 vCPUs (AMD EPYC).", "PBEsol relaxation, 2 runs (6 atoms): 8 s (147 k-points, 5 steps) and 9 s (392 k-points, 4 steps) on 4 vCPUs (AMD EPYC).", "PBEsol+SOC DFPT electron–phonon coupling with its ground state, Boltzmann resistivity and Eliashberg equations, 2 runs (6 atoms, 72 k-points, 9-point q-mesh): 32 min (1,944-point fine k- and q-mesh) and 35 min (4,608-point fine k- and q-mesh) on 60 vCPUs (Intel Xeon).", "Together these used 67 vCPU-hours."]}}